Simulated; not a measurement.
{"formula": "TaV2MoO6", "space_group": "R3", "property": "altermagnetism and spin splitting", "method": {"name": "r²SCAN+U (U = 1 eV on V and 2.7 eV on Mo)", "program": "dft", "known_error": "Its classing of a given order agreed with a second analysis for all 137 antiferromagnets in our tests, so it is as sure as the calculated order and structure."}, "notes": ["These values belong to the calculated collinear order, which may well not be the real one, and another order would have others.", "In the calculated order, spins are opposed in all of the Mo–V2 pairs at 2.76 Å and in all of the Mo–V1 pairs at 3.01 Å. An element's sites are numbered as they come in the structure. The real crystal's pattern can be another.", "The values leave out spin–orbit coupling.", "The remaining notes are on the crystal's structure and ground state.", "The gap in r²SCAN+U may be too narrow, but a U on Mo or W can also open a gap in a crystal that is really a metal.", "r²SCAN+U can choose the wrong magnetic order, or give one to a crystal that really has none."], "caution": "The crystal's structure or ground state is in some doubt; see the notes after the results.", "values": {"is_altermagnet": false, "largest_spin_moment_within_a_sphere_μB": 2.11}, "structure": {"cell": {"a": 5.182, "c": 14.574}, "sites": [["Ta", "3a", 0, 0, 0], ["V", "3a", 0, 0, 0.1906], ["V", "3a", 0, 0, 0.6913], ["Mo", "3a", 0, 0, 0.5022], ["O", "9b", 0.0084, 0.7016, 0.0916], ["O", "9b", 0.0193, 0.3326, 0.5979]], "relaxed_in": "r²SCAN+U (U = 1 eV on V and 2.7 eV on Mo)", "starting_structure": "a calculated one from the Alexandria database"}, "ground_state": {"method": "r²SCAN+U", "program": "dft", "energy_above_hull_meV_per_atom": 69, "magnetic_order": "antiferromagnetic", "kind_of_order_is_decided_in_this_method": false}, "notes_on_the_results": {"notes": ["It isn't an altermagnet, since a translation takes one spin's atoms to the other's, which makes the two spins' bands the same at every k-point. None of the orders that were searched is one.", "The remaining notes are on the crystal's structure and ground state.", "The lowest calculated mixture of competing phases rests on the fitted energy of Mo, with which that metal's compounds are usually off by 0.1 eV for each of its atoms, and seldom by over 0.3. Alloys and other metal-rich compounds of Mo are left out in r²SCAN+U, and one of them might lower the mixture.", "The magnetic order is undecided, since the runs disagree on how the lowest states rank."]}}